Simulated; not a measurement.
{"formula": "Ba4GaSn3", "space_group": "Pmm2", "property": "magnetic ground state among collinear orders", "method": {"name": "r²SCAN", "program": "dft", "known_error": "On metals with no moment on V to Ni or in an f shell in our tests, it told rightly whether a magnet has a net moment or is an antiferromagnet in 4 of 7, gave moments to 7 of 18 that have no magnetic order, and made weak magnets' moments several times too large. Its competing phases and elements may have used any of our builds. Put on one zero, their energies agreed within 0.13 meV per atom in nine of ten, but about one magnetic run in fifty ended in another state."}, "notes": ["The moments are spins alone, and a site's is that within a sphere whose radius is about 0.4 of its atom's shortest bond.", "A label such as Ba2 counts that element's sites, in the structure's order.", "The values with spin–orbit coupling rest on a further run, with no atom moved and the spins started along c. All the others leave it out."], "caution": "Some of these results are doubtful; see the notes after them.", "values": {"magnetic_order": "ferromagnetic", "kind_of_order_is_decided_in_this_method": false, "net_moment_μB_per_formula_unit": 0.5, "magnetisation_T": 0.019, "site_moments_μB": {"Ba2": 0.04, "Ba4": 0.06, "Ga": 0.1}, "spin_polarisation_at_fermi_level_percent": -44, "with_spin_orbit": {"net_spin_moment_μB_per_formula_unit": 0.45}, "without_it_on_the_same_k_points": {"net_spin_moment_μB_per_formula_unit": 0.46}, "list_of_orders": [{"order": "parallel spins", "energy_meV_per_magnetic_atom": 0}, {"order": "no moments", "energy_meV_per_magnetic_atom": 1.1}]}, "structure": {"cell": {"a": 4.663, "b": 5.283, "c": 12.68}, "sites": [["Ba", "1a", 0, 0, 0], ["Ba", "1b", 0, 0.5, 0.4954], ["Ba", "1c", 0.5, 0, 0.7234], ["Ba", "1d", 0.5, 0.5, 0.2265], ["Ga", "1a", 0, 0, 0.2911], ["Sn", "1b", 0, 0.5, 0.7896], ["Sn", "1c", 0.5, 0, 0.4258], ["Sn", "1d", 0.5, 0.5, 0.9329]], "relaxed_in": "r²SCAN", "starting_structure": "a calculated one from the Materials Project"}, "ground_state": {"method": "r²SCAN", "program": "dft", "energy_above_hull_meV_per_atom": 32}, "notes_on_the_results": {"notes": ["By their coarse meshes of k-points, the list's energies can be several meV off.", "The polarisation is averaged over about 0.1 eV, and is negative since it favours the minority spin.", "The magnetic order is undecided, since no order with opposed spins was tried. The values are for parallel spins. DFT often gives a metal weak moments that the real one lacks, so this one's may not be real.", "This is the lowest state found from two collinear starts. The list's distances and energies, per magnetic atom, are from rougher runs with fewer k-points, on the structure relaxed from parallel spins. With the two compared states relaxed and with the full k-points, the best other state lies 5.1 meV per magnetic atom higher. The atoms that count as magnetic here are 1/4 of the Ba and all of the Ga."]}}